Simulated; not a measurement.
{"formula": "TlPrP2S7", "space_group": "P2_1/c", "property": "band gap", "method": {"name": "HSE06, without phonons or spin–orbit coupling, but for the values that name the coupling", "program": "our DFT code", "known_error": "In our tests on six semiconductors with 4f electrons in the core, HSE06's gap was narrower than the measured one, mostly an edge of absorption, by 0.35 eV on average and by up to 0.6."}, "notes": ["HSE06's band edges were sought on its k-mesh, at points where the ground state's bands lie at or near their edges, and where its own levels pointed to a narrower gap. So a place that symmetry doesn't fix is usually taken from those bands, and is only rough.", "Real 4f levels can lie within the gap, and absorb light below it.", "Coordinates of k are in the reciprocal axes of the conventional cell.", "The remaining notes are on the crystal's structure and ground state.", "Pr is calculated as trivalent, with its 4f electrons held in the core, so their moment and levels are left out. Its PAW file is pslibrary's, regenerated with an added f projector that was set by agreement with VASP.", "The ground state's values with spin–orbit coupling are our DFT code's without it, plus the changes that VASP finds in r²SCAN, since our DFT code can't add it with our PAW files that hold 4f electrons in the core."], "structure": {"cell": {"a": 9.668, "b": 12.28, "c": 9.052, "beta": 90.42}, "sites": [["Tl", "4e", 0.1044, 0.19, 0.1263], ["Pr", "4e", 0.355, 0.6432, 0.6085], ["P", "4e", 0.2209, 0.5982, 0.9776], ["P", "4e", 0.3108, 0.0387, 0.8006], ["S", "4e", 0.1219, 0.7038, 0.111], ["S", "4e", 0.1246, 0.5539, 0.7903], ["S", "4e", 0.1584, 0.5219, 0.4278], ["S", "4e", 0.2462, 0.0576, 0.5775], ["S", "4e", 0.3492, 0.1959, 0.8545], ["S", "4e", 0.4093, 0.6628, 0.9309], ["S", "4e", 0.479, 0.5601, 0.3178]], "relaxed_in": "r²SCAN+rVV10", "starting_structure": "a calculated one from the Materials Project"}, "values": {"band_gap_eV": 3.37, "gap_type": "indirect, but nearly direct", "valence_top_at": "near k = (0.09, 0, 0.16)", "conduction_bottom_at": "Γ", "least_direct_gap_eV": 3.38, "least_direct_gap_at": "Γ", "band_gap_with_spin_orbit_eV": 3.34, "least_direct_gap_with_spin_orbit_eV": 3.35}, "ground_state": {"method": "r²SCAN+rVV10", "program": "our DFT code", "energy_above_hull_meV_per_atom": 0, "band_gap_eV": 2.73, "band_gap_with_spin_orbit_eV": 2.69, "magnetic_order_without_4f_moments": "none"}, "notes_on_the_results": {"notes": ["At their nearest, the two edges' k-points lie 0.13 Å⁻¹ apart.", "The gap with spin–orbit coupling is HSE06's, less the 0.03 eV that the coupling takes from the gap in VASP's r²SCAN on this structure. That is only an estimate. The least direct gap with it is estimated in the same way. The coupling can't be added in our DFT code, since our PAW files with 4f electrons in the core are only scalar-relativistic."]}, "run_times": {"this_property": ["Our DFT code, HSE06 single point with band energies (44 atoms, 4 k-points, bands at 5 k-points): 6.5 min on 32 vCPUs (AMD EPYC)."]}}